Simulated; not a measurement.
{"formula": "Nb14MoAl", "space_group": "P4/mmm", "property": "optical response and colour of a metal", "method": {"name": "r²SCAN", "program": "dft", "known_error": "In our tests on 21 metals, its reflectance near 633 nm missed the measured one by 4 percentage points in the median, but by 19 to 28 in copper, TiN and AuAl₂, and in an earlier test by 38 in VN."}, "notes": ["The spectrum is that of independent particles, without local fields or spin–orbit coupling. The free electrons' damping isn't calculated, but taken as 0.1 eV. The transitions between bands are smeared by 0.1 eV, and their lifetimes, which would smooth peaks and dips, are left out.", "A reflectance is a flat surface's at normal incidence, and the colour is that of its mirror reflection in daylight. They and ε are means over polarisations. The film is free-standing and has that mean ε, and the sunlight is AM1.5G. The sphere is far smaller than the wavelength, and a value for a range is a mean over photon energy.", "The lowest plasmon is taken as the first energy at which ε₁ rises through zero with an ε₂ under 2, or under 5 if that zero is sharp. The strongest peak of energy loss can lie far higher. Over 8 eV ε₁ often grazes zero, so the plasmon can be many eV wide, and another zero could have counted. Its energy hasn't been tested against measurement."], "structure": {"cell": {"a": 6.567, "c": 6.581}, "sites": [["Nb", "1a", 0, 0, 0], ["Nb", "1c", 0.5, 0.5, 0], ["Nb", "2e", 0, 0.5, 0.5], ["Nb", "2f", 0, 0.5, 0], ["Nb", "8r", 0.2457, 0.2457, 0.2517], ["Mo", "1b", 0, 0, 0.5], ["Al", "1d", 0.5, 0.5, 0.5]], "relaxed_in": "r²SCAN", "starting_structure": "a calculated one from the Alexandria database"}, "values": {"unscreened_plasma_energy_of_free_electrons_eV": 5.59, "polarisation_of_plasmon_and_onset": "none, as they are those of the mean ε", "lowest_plasmon_eV": 11.53, "interband_onset_eV": null, "reflectance_percent": {"450 nm": 56, "550 nm": 58, "633 nm": 66, "650 nm": 67}, "permittivity_at_633_nm": {"ε1": -11, "ε2": 21}, "interband_ε2": {"0.5 eV": 110, "0.75 eV": 80, "1 eV": 52, "1.25 eV": 42, "1.5 eV": 32, "2 eV": 20, "3 eV": 18, "5 eV": 17}, "plasmonic_quality_−ε1/ε2_at_633_nm": 0.5, "colour_CIELAB": {"L*": 81, "a*": 5, "b*": 3, "C*": 5}, "sunlight_absorbed_by_an_opaque_piece_percent": 31, "daylight_through_a_10_nm_film_percent": 22, "width_of_hyperbolic_range_eV": 0.0, "absorption_of_a_small_sphere_in_water_um2_per_um3": {"400 to 700 nm": 13, "700 to 1350 nm": 3.1}, "mean_interband_ε2_from_800_to_2500_nm": 59}, "ground_state": {"method": "r²SCAN", "program": "dft", "energy_above_hull_meV_per_atom": 33, "magnetic_order": "none"}, "notes_on_the_results": {"notes": ["The mean ε₁ first rises through zero at 3.63 eV, but with an ε₂ of 16 that is too damped to count as a plasmon. The lowest zero that is sharp, or has little loss, is the plasmon at 11.53 eV.", "Up to 8 eV, the mean ε₂ of the transitions between bands has a local peak of 19 at 4.6 eV. It is already over 1 at 0.3 eV, the lowest energy that is looked at, so no onset is given. A clear window, in which it stays under 1 just above the plasmon, is looked for only where the plasmon lies under 5 eV.", "The absorption of a small sphere of it in water has no strong, clear peak between 0.5 and 5 eV, but rises to 30 μm² per μm³ by 5 eV. The sphere's plasmon needs ε₁ near −3.5 and a small ε₂.", "From 3.80 eV to 4.01 eV, ε₁ is negative for one polarisation and positive for another. But to count as hyperbolic it has to be larger in size than ε₂ in both, and no such range is 0.05 eV wide. Within that stretch it comes nearest at 3.89 eV, where ε is 0.50 + 17i across c and −0.49 + 17i along c."]}, "run_times": {"this_property": ["r²SCAN single point with independent-particle optics (16 atoms, 200 k-points, 100-point k-mesh for the optics, 264 bands, k·p interpolation between the k-points): 5.5 min on 4 vCPUs (Intel Xeon)."]}}